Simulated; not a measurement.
{"formula": "Sc12Ni6Ga", "space_group": "Im-3", "property": "relaxed structure and formation energy", "method": {"name": "r²SCAN", "program": "dft", "known_error": "On alloys and other crystals with few anions or none in our tests, it missed measured formation enthalpies by 0.05 eV per atom and volumes by 1.5% on average. Its competing phases and elements may have used any of our builds. Put on one zero, their energies agreed within 0.13 meV per atom in nine of ten, but about one magnetic run in fifty ended in another state."}, "notes": ["A learned potential took the relaxation's first steps, and DFT finished it. No distortion of lower symmetry was looked for, except any that an order of spins or orbitals brings, so the crystal may be unstable against one.", "The hull is built from a list of measured and predicted phases of these elements, in the same method. Most of those were relaxed by a learned potential and then loosely by DFT, which in a few left the potential's cell as it was.", "In our tests the cohesive energies of 22 transition metals missed by 0.4 eV per atom on average, and a compound carries its elements' errors in proportion.", "The states at the Fermi level are averaged over about 0.1 eV.", "The formation energy is relative to hcp Sc (ferromagnetic in r²SCAN, unlike the real metal; the moments lower that metal by about 40 meV per Sc atom), ferromagnetic fcc Ni and α-Ga.", "Our list of phases has no other structure of this formula, so none was compared."], "caution": "Some of these results are doubtful; see the notes after them.", "structure": {"cell": {"a": 8.952}, "sites": [["Sc", "24g", 0, 0.1883, 0.2954], ["Ni", "12e", 0.13, 0, 0.5], ["Ga", "2a", 0, 0, 0]], "relaxed_in": "r²SCAN", "before_relaxation": {"source": "a calculated one from the Alexandria database", "space_group": "Im-3", "cell": {"a": 8.987}, "sites": [["Sc", "24g", 0, 0.1868, 0.2946], ["Ni", "12e", 0.1322, 0, 0.5], ["Ga", "2a", 0, 0, 0]]}}, "values": {"formation_energy_eV_per_atom": -0.381, "energy_above_hull_meV_per_atom": 23, "cohesive_energy_eV_per_atom": 4.54, "band_gap_eV": 0.0, "states_at_fermi_level_per_eV_per_atom": 0.88, "unenhanced_sommerfeld_coefficient_mJ_per_K2_per_mol_of_atoms": 2.07, "density_g_per_cm3": 4.45, "volume_Å3_per_atom": 18.88, "magnetic_order": "ferromagnetic", "kind_of_order_is_decided_in_this_method": false, "net_moment_μB_per_formula_unit": 2.19, "dimensions_of_bonding": 3, "is_polar": false, "nearest_neighbours_Å": {"Ni–Ni": 2.33, "Sc–Ni": 2.45, "Sc–Ga": 3.14}, "neighbours": {"Sc": "4 Ni (1 at 2.45, 2 at 2.75 and 1 at 3.16 Å), 1 Ga at 3.14 Å and 9 Sc (4 at 3.28, 4 at 3.34 and 1 at 3.37 Å)", "Ni": "1 Ni at 2.33 Å and 8 Sc (2 at 2.45, 4 at 2.75 and 2 at 3.16 Å)", "Ga": "12 Sc at 3.14 Å [icosahedron]"}, "lowest_mixture_of_other_formulas": [{"formula": "Sc2Ni", "space_group": "Pnma", "share_of_atoms": 0.579, "formation_energy_eV_per_atom": -0.337, "structure_is_by_analogy": true}, {"formula": "ScNi", "space_group": "Pm-3m", "share_of_atoms": 0.21, "formation_energy_eV_per_atom": -0.466, "structure_is_from": "the Materials Project"}, {"formula": "Sc8NiGa3", "space_group": "P6_3mc", "share_of_atoms": 0.21, "formation_energy_eV_per_atom": -0.524, "structure_is_by_analogy": true}], "energy_above_that_mixture_meV_per_atom": 23}, "notes_on_the_results": {"notes": ["The relaxed crystal is itself among the listed phases, one from Alexandria.", "The magnetic order is undecided, since the lowest states are too close to rank with confidence. DFT often gives a metal weak moments that the real one lacks, so this one's may not be real."]}, "run_times": {"relaxation_and_ground_state": ["The learned potential PET-OMat, first guess at the structure, which DFT may not use (19 atoms): 11 s on 4 vCPUs (AMD EPYC).", "r²SCAN single point, 5 runs (19 atoms): from 11 s (5×5×5 k-mesh, light settings) to 24 s (256 k-points) on 4 vCPUs (AMD EPYC), summing to 93 s.", "r²SCAN single point, 7 runs (spin-polarised): from 13 s (19 atoms, 6×6×6 k-mesh, light settings) to 47 s (19 atoms, 5×5×5 k-mesh, light settings) on 16 vCPUs, summing to 3.2 min.", "r²SCAN relaxation (19 atoms, 5×5×5 k-mesh, spin-polarised, 5 steps): 20 s on 16 vCPUs (AMD EPYC).", "r²SCAN single point with band energies (19 atoms, 256 k-points, bands at 59 k-points, spin-polarised): 39 s on 16 vCPUs (AMD EPYC).", "Together these used 73 vCPU-minutes."]}}